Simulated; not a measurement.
{"fragment": "AlH(CH3)", "formula": "AlCH4", "covered_by": "Al*, 24 in the cell, or 17.1 a nm²", "face": "Al₃Ti(110)", "about": "Part of a network of reactions for the thermal atomic layer deposition of Al3Ti on itself. The slab was cut from the crystal at rev-vdW-DF2's lattice (a = 3.833, c = 8.610 Å), and is 8.1 Å thick, with its lowest 57% of atoms held and Al outermost. In rev-vdW-DF2 it had the lowest surface energy of 23 endings of 9 low-index faces that aren't polar, each in its smallest cell, at chemical potentials midway between those of the film's equilibria with its two neighbouring solids. In rev-vdW-DF2's tests of this slab with Cl, CO and an adatom, a finer k-mesh than the energies' moved an energy of adsorption by up to 0.03 eV (1.9%), a wider cell (where the site was the same) by 0.007 eV (0.5%), and more held layers by 0.07 eV (4.5%), where the percentages are of those energies' mean size.", "method": "Plane-wave PAW DFT in our DFT code. rev-vdW-DF2 made the structures and vibrations, from starts that learned potentials proposed, and r²SCAN+rVV10, optB88-vdW and RPBE are single points on those structures. optB88-vdW is close kin to rev-vdW-DF2, so their agreement shows little. RPBE has no dispersion, so it binds large fragments too weakly, to the slab and to each other. A star marks what is adsorbed. Energies are electronic, with no zero-point energy unless they say so. PET-MAD ran with D3 dispersion. The slab is Al66Ti18, with its lowest 48 atoms held, in a cell of 1.40 nm² by 27.5 Å, with a dipole correction. Its k-mesh is 2×2 shifted for structures and 3×3 shifted for energies, which are extrapolated from a Gaussian smearing of 0.2 eV. Each energy had a search for lower electronic states. rev-vdW-DF2's also tested for a magnet, and the other methods have spin only where it found one. In a bond or a structure the slab's atoms are marked (s) and the layer's (l), and z is from the slab's highest atom under the layer alone. Atoms count as bonded within 1.22 times the sum of their covalent radii plus 0.1 Å, and hollows of different stacking aren't told apart. Wavenumbers are with the slab held still, so by the reduced mass the stretch of a bond to one of its atoms is too low, by up to about half where that atom is much the lighter. The layer is held still too, so the stretch of a heavy atom's bond to one of its light atoms can be several times too low. The layer serves as the surface. Its atoms stay near their places in the lowest arrangement found in which all touch the slab, and none of the slab's moves by over about 1.8 Å. Each energy is taken against that layer alone. Whatever the equation names is added to the whole layer. Whether such a layer would form, or last at a process's temperature, isn't tested here.", "the_layer_alone_in_rev-vdW-DF2": {"copies_by_their_bonds": {"Al to 1 Al": 12, "Al to 5 Al": 6, "Al to 4 Al and 1 Ti": 6}, "contacts_of_bonding_length_between_copies": {"Al–Al": 72}}, "known_errors": ["Against 9 binding energies of H, O and small molecules on Ru, Rh and Ir, derived from measurements, the mean absolute error was 0.33 eV (29% of the mean size) in rev-vdW-DF2, 0.49 (43%) in r²SCAN+rVV10, 0.33 (29%) in optB88-vdW and 0.29 (25%) in RPBE. In rev-vdW-DF2, all of them were too strong. RPBE's error is mostly that of NH₃ and two alkanes, which it binds too weakly or not at all. In rev-vdW-DF2, 7 differences between them of over 0.2 eV (0.61 on average) were 25% off, and 100% had the right sign. So rev-vdW-DF2 missed our pass mark (0.2 eV and 25%, with differences under 50% off and 85% right in sign). Trends between faces are barely tested. No measured case had a halogen, a precursor or a large ligand, or was on Mo or a compound.", "In all 26 whole reactions that were checked against tabulated enthalpies (of metal halides, carbonyls and RuO₄), all four methods put the way from the gaseous precursor to the film too far uphill, by a mean 1.6 to 1.9 eV a molecule (47% to 57% of the mean size). Their spread doesn't show this error, and how it's shared among the steps is unknown.", "That check is of clean faces. Among spectators only two values were checked, water's binding among O on Ru and CO's barrier to burning among O on Rh (with 0.44 of a layer, against the measured 0.5), and the mean absolute error was 0.18 eV (20% of the mean size) in rev-vdW-DF2, 0.33 (37%) in r²SCAN+rVV10, 0.18 (21%) in optB88-vdW and 0.27 (30%) in RPBE. These are too few for a pass.", "A lower arrangement may exist. A fragment that is no step's reactant has seldom had such a start.", "Of 161 random states and tops on covered faces, a search twice as long from another seed found one lower by over 0.1 eV for 29 (18%), by 1.12 eV at most, and only a higher one for 25. It found one for 1 of the 2 that had none.", "In 14 random cases with no spin in the narrower cells, VASP's r²SCAN+rVV10 gave the saddles' heights over their two ends within 0.008 eV of this program's on average (1.0% of their mean size), and 0.04 eV at worst."], "search": "The learned potential PET-MAD relaxed 40 starts, and then 16 changes to the lowest. Another learned potential relaxed the lowest again, with more starts. DFT relaxed 5 of the proposed structures.", "reaction": "Al(solid) + CH4(g) → AlH(CH3)*", "its_energy_eV": {"covered": {"rev-vdW-DF2": 0.3, "r²SCAN+rVV10": 0.28, "optB88-vdW": 0.21, "RPBE": 0.58, "range": "0.37 eV, 108% of their mean size (0.09 eV without RPBE)", "signs": "agree"}, "clean": {"rev-vdW-DF2": -0.17, "r²SCAN+rVV10": -0.22, "optB88-vdW": -0.26, "RPBE": 0.16}}, "rise_from_the_clean_face_eV": {"rev-vdW-DF2": 0.48, "r²SCAN+rVV10": 0.5, "optB88-vdW": 0.48, "RPBE": 0.43, "range": "0.07 eV, 15% of their mean size (0.02 eV without RPBE)", "signs": "agree"}, "in_rev-vdW-DF2": {"bonded": "Al to 5 Al; H to 1 Al", "bonded_on_the_clean_face": "Al to 3 Al and 1 Ti; H to 1 Al", "bonds_to_the_slab_Å": {"Al1–Al(l)": [2.77, 2.79, 2.83, 2.9, 2.94], "H6–Al(l)": [1.79]}, "own_bonds_Å": {"Al1–C2": 1.98, "C2–H3": 1.1, "C2–H4": 1.1, "C2–H5": 1.1, "Al1–H6": 1.74}, "bader_charge_e": -0.29, "bader_charges_e": {"Al1": 1.25, "C2": -0.7, "H3": 0.0, "H4": 0.0, "H5": 0.01, "H6": -0.85}, "work_function_eV": {"the_layer_alone": 4.32, "with_it": 4.31}, "wavenumbers_cm-1": "69 77 109 115 170 177 452 603 622 637 1111 1155 1262 1391 1398 2928 3010 3016", "structure_Å": "Al1 0.00 0.00 4.24; C2 -0.73 -0.12 6.08; H3 -0.20 -0.89 6.66; H4 -1.80 -0.38 6.05; H5 -0.62 0.85 6.59; H6 1.54 0.80 4.38; Al(l) -1.28 -2.16 2.79; Al(l) 1.56 1.89 2.96; Al(l) -1.24 2.04 2.81; Al(l) 1.47 -2.12 2.84; Al(l) 0.12 -0.02 1.41"}, "run_times": ["a search for a fragment's layers with the learned potential PET-MAD (114 atoms): 1,811 s on 16 vCPUs (AMD EPYC).", "anneals by molecular dynamics, and relaxations with a learned potential, and not DFT (108 atoms): 63 s on one shared H100.", "relaxations with a learned potential, and not DFT, 2 runs (108 to 114 atoms): 2 to 9 s each on one shared H100.", "rev-vdW-DF2 relaxation of a slab in our DFT code, 9 runs (108 to 114 atoms): 42 to 338 s each on 16 vCPUs (AMD EPYC, Intel Xeon).", "rev-vdW-DF2 single point on a slab in our DFT code, with a search for lower electronic states, 4 runs (108 to 114 atoms): 50 to 234 s each on 16 vCPUs (AMD EPYC, Intel Xeon).", "a search for a fragment's poses with the learned potential PET-MAD (114 atoms): 267 s on 16 vCPUs (Intel Xeon).", "r²SCAN+rVV10 single point on a slab in our DFT code, with a search for lower electronic states, 2 runs (108 to 114 atoms): 112 to 214 s each on 16 vCPUs (AMD EPYC, Intel Xeon).", "optB88-vdW single point on a slab in our DFT code, with a search for lower electronic states, 2 runs (108 to 114 atoms): 67 to 68 s each on 16 vCPUs (AMD EPYC, Intel Xeon).", "RPBE single point on a slab in our DFT code, with a search for lower electronic states, 2 runs (108 to 114 atoms): 28 to 37 s each on 16 vCPUs (AMD EPYC).", "rev-vdW-DF2 force constants of an adsorbate by finite differences in our DFT code (114 atoms): 1,311 s on 16 vCPUs (Intel Xeon)."]}